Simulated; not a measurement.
{"material": "amorphous SiO₂/largely crystalline HfO₂ with an oxide layer of 75% Ti and 25% V", "family": "dipole layers between amorphous silica and largely crystalline hafnia", "design": {"dopant": "V", "codopant": "Ti", "share": 75}, "added_cations_1e14_per_cm2": {"Ti": 5.44, "V": 1.81}, "method": "Learned potentials made this structure. NEP89 quenched the two films, and PET-MAD relaxed them, and then, with every mass set to 25 u, melted the middle of the stack at 5000 K, held it at 3200 K for 4.5 ps, cooled it to 1400 K in 9 ps and then to 100 K, and relaxed it. r²SCAN at 500 eV (PAW, Γ point, dipole correction) then relaxed it for up to 12 steps, towards 0.12 eV/Å. Atoms tagged 0 stayed where the potentials put them, and those tagged 2 moved as one body. The undoped stacks' and crystalline oxides' values were calculated beforehand in the DFT code, with the same PAW files. A threshold shift is the vacuum step of a blank, which is the same stack with a layer of HfO₂, less this stack's.", "check_against_measurements": "This method missed its check: for six elements, differences between mean shifts were 0.32 V off, where 0.25 was allowed and predicting no change gives 0.44. That supports a large change's direction, and not its size. The other quantities are unchecked. Measured with Ti alone, in other stacks: about +0.25 V for 1 nm of its oxide (Maeng et al., Applied Physics Letters 96, 082905, 2010). No measured shift was compared for V.", "limits": "There is no silicon channel, gate metal or fixed charge, and the layer was put at the interface by hand. The potentials have no explicit long-range electrostatics. PET-MAD's energies favour large dipoles more than r²SCAN's do, so it probably exaggerates differences between layers. The slab's free faces can set its gap. The melt's height is fixed by an assumed volume for each oxide, which the added thickness mostly repeats.", "note": "This is one small glass. Its step scatters from glass to glass by 0.6 to 1.2 V, depending on the layer, so only the mean of many is a prediction. A state's shares are as the DFT code divides it among the atoms, and another division would give other shares.", "zero_of_the_shifts": "The blank only adds HfO₂ to HfO₂, which should shift nothing, yet its vacuum step lies 0.26 ± 0.05 V from that of the stack with no layer, for an unknown cause. So the zero of these shifts is unsure by about that much, and those from the blank were mostly more negative than the measured ones. This layer's mean shift is negative from the blank and positive from the stack with no layer, so the calculation doesn't show which way it moves a threshold.", "threshold_shift_of_all_cells_V": {"mean": -0.18, "standard_error": 0.066, "cells": 126, "mean_from_the_stack_with_no_layer": 0.095}, "r2SCAN": {"vacuum_step_hafnia_less_silica_eV": -1.881, "slab_gap_eV": 2.036, "highest_filled_state_shares": {"O": 0.94, "Si": 0.0, "Hf": 0.04, "V": 0.01, "Ti": 0.01}, "lowest_empty_state_shares": {"O": 0.23, "Si": 0.0, "Hf": 0.03, "V": 0.72, "Ti": 0.02}, "threshold_shift_V": 0.652, "largest_force_left_eV_per_angstrom": 0.097, "dopants": {"Ti": {"effective_coordination_number": 4.06, "oxygen_bond_angstrom": 1.851, "share_of_its_oxygens_on_Si": 0.14, "share_of_its_oxygens_on_Hf": 0.82}, "V": {"effective_coordination_number": 3.9, "oxygen_bond_angstrom": 1.746, "share_of_its_oxygens_on_Si": 0.33, "share_of_its_oxygens_on_Hf": 0.56}}, "Si_O_Si_bridges": 44, "oxygens_on_one_Si": 8, "O_O_bonds": 0}, "structure_from_the_learned_potentials": {"cell_angstrom": [10.5, 10.5, 29.0], "elements": "O Si O O Si Si O O O O O Si O Si O Si O O Si O O O O Si Si O Si O Si O Si O O O Si Si O O Si O O O Si O Si O Si Si Si O O O Si Si O O O Si O O O O O O O Si O O O O O O O O O Hf Hf O O O O O O O O Hf O O O O O O O Hf O O O O O O Hf Hf O O O O Hf O Hf Hf O O O Hf Hf O O O O Hf O O O Hf O Hf O O O Hf Hf Hf O Hf O Hf O Hf Hf Hf Hf O O Hf O O O O O O V O Ti V O Ti O O Ti O Ti O Ti O O O O O Ti", "tags": "1000001100100110001011011011110010101011100100010011000011100010000010102122111222221221122212122111122111111221111212211121222222222211112211111111111111111111111111111", "positions_angstrom": [[8.43, 9.36, 9.533], [5.124, 1.172, 6.137], [5.323, 3.706, 8.475], [8.865, 1.651, 5.84], [7.66, 2.62, 6.359], [10.136, 1.412, 6.81], [5.21, 0.678, 12.567], [3.857, 0.54, 10.239], [8.237, 4.099, 6.106], [4.528, 6.225, 8.481], [0.001, 7.955, 12.677], [8.641, 9.618, 7.967], [7.549, 8.554, 5.115], [5.998, 8.254, 15.04], [4.03, 2.746, 11.805], [0.167, 6.698, 8.501], [8.772, 8.165, 7.265], [3.753, 8.69, 8.942], [2.951, 10.045, 9.346], [9.89, 0.076, 7.688], [10.286, 4.01, 10.136], [6.643, 9.443, 11.432], [0.75, 8.021, 7.705], [9.797, 7.025, 11.568], [1.066, 0.466, 11.249], [2.434, 0.303, 8.001], [7.416, 8.468, 10.442], [8.237, 7.411, 11.317], [4.758, 1.44, 11.214], [3.153, 4.332, 9.773], [5.025, 7.752, 8.526], [9.002, 6.321, 5.297], [6.016, 1.868, 10.24], [10.246, 2.674, 7.839], [9.017, 1.451, 11.764], [6.013, 2.256, 8.672], [10.044, 0.194, 11.759], [3.163, 4.462, 7.078], [10.207, 2.532, 9.486], [1.473, 4.084, 12.193], [7.773, 0.969, 12.67], [3.552, 1.296, 5.757], [1.809, 5.321, 6.776], [9.886, 6.913, 15.278], [9.44, 5.14, 6.325], [1.423, 5.681, 8.328], [2.34, 0.419, 6.391], [10.413, 4.111, 11.766], [8.935, 7.883, 5.656], [7.305, 10.165, 7.242], [1.711, 9.749, 10.373], [9.665, 2.809, 12.44], [4.047, 4.688, 8.47], [1.264, 8.144, 6.156], [5.156, 1.198, 7.775], [0.493, 4.634, 6.055], [6.272, 7.801, 9.536], [6.585, 10.351, 12.74], [8.868, 1.841, 10.171], [9.471, 5.82, 7.802], [0.996, 1.225, 5.985], [10.416, 8.448, 5.252], [9.749, 5.509, 12.178], [2.024, 6.709, 5.909], [6.22, 2.295, 5.647], [6.49, 9.203, 6.194], [7.465, 2.416, 7.963], [5.609, 8.139, 7.05], [10.442, 7.044, 10.057], [2.268, 9.375, 5.868], [0.962, 1.704, 10.148], [5.518, 10.246, 5.46], [4.405, 5.094, 23.835], [1.81, 5.271, 16.752], [6.89, 10.343, 22.067], [8.364, 3.343, 23.454], [9.601, 6.761, 19.707], [3.415, 7.298, 17.785], [3.16, 10.416, 15.202], [1.64, 3.34, 22.068], [4.407, 8.592, 23.831], [6.887, 3.344, 22.072], [9.612, 3.352, 21.867], [4.408, 1.593, 23.832], [2.793, 3.319, 18.029], [5.775, 5.094, 22.362], [4.365, 10.345, 21.874], [0.717, 6.657, 18.464], [4.227, 4.907, 15.891], [1.64, 6.84, 22.07], [1.965, 1.588, 23.882], [9.66, 1.595, 23.82], [5.475, 3.59, 18.159], [0.526, 5.09, 22.353], [8.276, 9.156, 16.82], [7.219, 8.594, 23.883], [1.964, 5.088, 23.883], [10.304, 1.586, 20.15], [0.06, 10.031, 17.923], [5.656, 1.846, 20.094], [1.625, 1.011, 14.599], [0.529, 8.589, 22.351], [4.361, 6.845, 21.876], [5.432, 5.128, 20.238], [0.09, 3.703, 18.029], [5.422, 10.443, 18.354], [6.537, 1.723, 18.172], [0.038, 1.839, 15.782], [6.814, 8.869, 18.363], [0.53, 1.589, 22.35], [7.22, 1.592, 23.881], [3.07, 1.596, 20.067], [5.652, 9.066, 16.442], [9.556, 10.198, 19.743], [4.05, 3.302, 19.746], [1.965, 8.591, 23.882], [1.825, 0.857, 12.632], [6.889, 6.843, 22.072], [1.642, 10.34, 22.065], [3.198, 6.695, 15.718], [8.35, 8.356, 19.589], [8.47, 6.177, 17.828], [9.658, 5.095, 23.828], [9.546, 3.452, 19.817], [9.66, 8.591, 23.823], [8.366, 6.841, 23.455], [4.36, 3.348, 21.877], [9.612, 6.844, 21.866], [7.218, 5.093, 23.885], [3.11, 3.339, 23.461], [8.366, 10.341, 23.452], [5.777, 1.592, 22.36], [9.616, 10.344, 21.866], [3.112, 10.339, 23.458], [0.305, 8.57, 20.168], [6.837, 5.084, 18.748], [0.328, 4.972, 20.226], [4.274, 6.967, 19.627], [3.112, 6.839, 23.461], [5.778, 8.593, 22.36], [3.974, 10.367, 19.814], [8.257, 5.146, 20.154], [2.912, 5.227, 19.516], [1.705, 8.497, 18.194], [4.577, 7.644, 14.654], [8.041, 3.22, 18.426], [5.525, 8.655, 20.175], [1.683, 8.146, 16.196], [2.961, 10.199, 17.902], [7.037, 7.033, 15.313], [3.113, 4.214, 11.52], [6.6, 9.421, 14.057], [3.79, 3.277, 16.434], [1.548, 4.873, 18.298], [8.208, 1.405, 16.678], [0.661, 7.899, 14.463], [1.946, 6.717, 14.17], [3.887, 5.419, 12.171], [9.361, 2.908, 16.635], [5.0, 1.661, 16.587], [9.498, 10.368, 16.392], [2.672, 2.599, 15.218], [4.264, 10.421, 16.604], [2.952, 8.584, 19.918], [7.788, 0.281, 19.046], [0.147, 9.899, 14.967], [5.993, 6.902, 18.39], [8.645, 4.303, 15.753], [8.485, 6.16, 15.979]]}, "structure_after_r2SCAN": {"cell_angstrom": [10.5, 10.5, 29.0], "elements": "O Si O O Si Si O O O O O Si O Si O Si O O Si O O O O Si Si O Si O Si O Si O O O Si Si O O Si O O O Si O Si O Si Si Si O O O Si Si O O O Si O O O O O O O Si O O O O O O O O O Hf Hf O O O O O O O O Hf O O O O O O O Hf O O O O O O Hf Hf O O O O Hf O Hf Hf O O O Hf Hf O O O O Hf O O O Hf O Hf O O O Hf Hf Hf O Hf O Hf O Hf Hf Hf Hf O O Hf O O O O O O V O Ti V O Ti O O Ti O Ti O Ti O O O O O Ti", "tags": "1000001100100110001011011011110010101011100100010011000011100010000010102122111222221221122212122111122111111221111212211121222222222211112211111111111111111111111111111", "positions_angstrom": [[8.467, 9.352, 9.529], [5.124, 1.172, 6.137], [5.323, 3.706, 8.475], [8.865, 1.651, 5.84], [7.66, 2.62, 6.359], [10.136, 1.412, 6.81], [5.237, 0.729, 12.562], [3.852, 0.535, 10.241], [8.237, 4.099, 6.106], [4.528, 6.225, 8.481], [0.042, 8.063, 12.538], [8.641, 9.618, 7.967], [7.549, 8.554, 5.115], [6.232, 8.285, 14.782], [4.03, 2.775, 11.774], [0.167, 6.698, 8.501], [8.772, 8.165, 7.265], [3.753, 8.69, 8.942], [2.955, 10.042, 9.333], [9.89, 0.076, 7.688], [10.354, 4.077, 10.129], [6.643, 9.596, 11.297], [0.75, 8.021, 7.705], [9.767, 7.087, 11.532], [1.079, 0.505, 11.152], [2.434, 0.303, 8.001], [7.405, 8.512, 10.419], [8.2, 7.483, 11.356], [4.748, 1.456, 11.199], [3.139, 4.332, 9.764], [5.025, 7.752, 8.526], [9.002, 6.321, 5.297], [6.013, 1.874, 10.237], [10.246, 2.674, 7.839], [9.067, 1.565, 11.739], [6.013, 2.256, 8.672], [10.078, 0.295, 11.737], [3.163, 4.462, 7.078], [10.24, 2.604, 9.469], [1.515, 4.217, 12.21], [7.797, 1.117, 12.606], [3.552, 1.296, 5.757], [1.809, 5.321, 6.776], [10.202, 6.973, 15.101], [9.44, 5.14, 6.325], [1.423, 5.681, 8.328], [2.34, 0.419, 6.391], [10.461, 4.206, 11.756], [8.935, 7.883, 5.656], [7.305, 10.165, 7.242], [1.684, 9.75, 10.319], [9.732, 2.9, 12.433], [4.047, 4.688, 8.47], [1.264, 8.144, 6.156], [5.156, 1.198, 7.775], [0.493, 4.634, 6.055], [6.27, 7.803, 9.54], [6.654, 10.468, 12.628], [8.897, 1.944, 10.157], [9.471, 5.82, 7.802], [0.996, 1.225, 5.985], [10.416, 8.448, 5.252], [9.749, 5.583, 12.171], [2.024, 6.709, 5.909], [6.22, 2.295, 5.647], [6.49, 9.203, 6.194], [7.465, 2.416, 7.963], [5.609, 8.139, 7.05], [10.395, 7.065, 10.031], [2.268, 9.375, 5.868], [0.991, 1.746, 10.076], [5.518, 10.246, 5.46], [4.674, 5.247, 23.483], [2.023, 5.416, 16.393], [7.158, 10.496, 21.716], [8.633, 3.496, 23.102], [9.883, 6.901, 19.354], [3.686, 7.413, 17.454], [3.415, 10.483, 14.9], [1.908, 3.493, 21.717], [4.676, 8.745, 23.48], [7.155, 3.497, 21.72], [9.881, 3.504, 21.515], [4.676, 1.746, 23.48], [3.065, 3.497, 17.678], [6.043, 5.247, 22.01], [4.634, 10.498, 21.523], [1.014, 6.8, 18.144], [4.462, 5.025, 15.543], [1.908, 6.993, 21.719], [2.234, 1.741, 23.53], [9.928, 1.748, 23.469], [5.758, 3.721, 17.809], [0.795, 5.243, 22.002], [8.505, 9.276, 16.486], [7.488, 8.747, 23.531], [2.233, 5.24, 23.532], [10.585, 1.73, 19.8], [0.314, 10.144, 17.585], [5.93, 1.976, 19.754], [1.855, 1.093, 14.394], [0.798, 8.742, 22.0], [4.63, 6.998, 21.524], [5.712, 5.251, 19.901], [0.353, 3.862, 17.674], [5.712, 10.585, 18.006], [6.805, 1.849, 17.82], [0.302, 1.936, 15.547], [7.074, 8.991, 18.046], [0.798, 1.742, 21.999], [7.489, 1.745, 23.53], [3.355, 1.751, 19.689], [5.847, 9.071, 16.185], [9.828, 10.341, 19.399], [4.326, 3.457, 19.399], [2.234, 8.744, 23.53], [1.946, 0.912, 12.456], [7.157, 6.996, 21.72], [1.911, 10.493, 21.714], [3.441, 6.817, 15.382], [8.649, 8.492, 19.224], [8.758, 6.268, 17.498], [9.927, 5.248, 23.476], [9.836, 3.591, 19.471], [9.928, 8.744, 23.471], [8.634, 6.994, 23.104], [4.628, 3.501, 21.525], [9.881, 6.997, 21.515], [7.486, 5.246, 23.533], [3.379, 3.492, 23.109], [8.634, 10.494, 23.1], [6.046, 1.745, 22.009], [9.884, 10.496, 21.515], [3.381, 10.492, 23.106], [0.587, 8.718, 19.825], [7.121, 5.203, 18.431], [0.62, 5.104, 19.872], [4.541, 7.096, 19.279], [3.38, 6.992, 23.109], [6.046, 8.746, 22.008], [4.267, 10.518, 19.467], [8.541, 5.277, 19.825], [3.198, 5.365, 19.19], [1.981, 8.638, 17.88], [4.836, 7.699, 14.294], [8.331, 3.334, 18.088], [5.806, 8.812, 19.831], [1.959, 8.284, 15.89], [3.24, 10.342, 17.574], [7.288, 7.087, 15.042], [3.153, 4.264, 11.503], [6.844, 9.498, 13.888], [4.078, 3.39, 16.085], [1.82, 5.008, 17.942], [8.43, 1.527, 16.331], [0.888, 8.023, 14.217], [2.182, 6.88, 13.838], [4.01, 5.455, 12.074], [9.592, 3.024, 16.321], [5.272, 1.77, 16.237], [9.716, 10.493, 16.084], [2.92, 2.704, 14.925], [4.535, 10.522, 16.274], [3.242, 8.728, 19.584], [8.07, 0.42, 18.706], [0.383, 10.01, 14.699], [6.284, 7.017, 18.088], [8.883, 4.367, 15.385], [8.757, 6.211, 15.661]]}, "run_times": ["melt and quench of 2 cells with the learned potential PET-MAD, 64 runs (169 atoms): 1,965 to 6,290 s each on 4 vCPUs (AMD EPYC, Intel Xeon).", "r²SCAN relaxation, 128 runs (169 atoms): 113 to 1,026 s each on 16 vCPUs (AMD EPYC, Intel Xeon).", "HSE06 single point, 4 runs (169 atoms): 698 to 1,092 s each on 16 vCPUs (AMD EPYC, Intel Xeon)."]}